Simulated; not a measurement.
{"formula": "Pd2PtSi", "space_group": "Fmmm", "property": "band gap", "method": {"name": "HSE06, without phonons or spin–orbit coupling", "program": "dft", "known_error": "In our tests HSE06 closed several narrow gaps, of up to 0.3 eV, and an optical one of 0.75 eV. A zero can also be false where the real crystal has a lower symmetry."}, "values": {"band_gap_eV": 0.0, "band_gap_with_spin_orbit_eV": null}, "structure": {"cell": {"a": 7.688, "b": 7.751, "c": 7.772}, "sites": [["Pd", "8f", 0.25, 0.25, 0.25], ["Pd", "8h", 0, 0.1803, 0], ["Pt", "8g", 0.3161, 0, 0], ["Si", "8i", 0, 0, 0.2525]], "relaxed_in": "r²SCAN", "starting_structure": "a calculated one from the Alexandria database"}, "ground_state": {"method": "r²SCAN", "program": "dft", "energy_above_hull_meV_per_atom": 78, "band_gap_eV": 0.0, "band_gap_with_spin_orbit_eV": 0.0, "magnetic_order": "none"}, "notes_on_the_results": {"notes": ["HSE06 with spin–orbit coupling wasn't run, since so plain a metal would have no gap with it either."]}, "run_times": {"this_property": ["HSE06 single point with band energies (8 atoms, 5×5×5 k-mesh, bands at 12 k-points): 24 s on 16 vCPUs (AMD EPYC)."]}}